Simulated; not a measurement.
{"formula": "CaCrP2O7", "space_group": "P-1", "property": "refractive index and optical absorption", "method": {"name": "r²SCAN+U by independent particles, moved to HSE06's gap, without excitons, local fields, phonons or spin–orbit coupling", "program": "dft", "known_error": "We have no test on magnets, and in our tests on 54 other crystals with direct gaps over 1.2 eV, it missed the refractive index measured below the gap by 3% on average."}, "notes": ["In a magnet one shift for all transitions is crude, and those within an ion's own shell, which colour many such crystals, are missing.", "The onsets share the error of HSE06's gap. In our tests on 44 magnetic insulators of 3d metals, HSE06 missed the measured gap, mostly an edge of absorption, by 0.7 eV on average, and was usually too wide.", "The remaining notes are on the crystal's structure and ground state.", "In our tests on oxides, the gap in r²SCAN with a U missed measured ones by 0.5 eV on average, and was about as often too wide as too narrow.", "r²SCAN+U can choose the wrong magnetic order, or give one to a crystal that really has none."], "caution": "The crystal's structure or ground state is in some doubt; see the notes after the results.", "structure": {"cell": {"a": 6.398, "b": 6.45, "c": 7.052, "alpha": 67.43, "beta": 84.96, "gamma": 82.29}, "sites": [["Ca", "2i", 0.151, 0.226, 0.353], ["Cr", "2i", 0.333, 0.3988, 0.7388], ["P", "2i", 0.1611, 0.7359, 0.2377], ["P", "2i", 0.3638, 0.8656, 0.8227], ["O", "2i", 0.0136, 0.4004, 0.7714], ["O", "2i", 0.0908, 0.8848, 0.3562], ["O", "2i", 0.2211, 0.8999, 0.0118], ["O", "2i", 0.2524, 0.7138, 0.7544], ["O", "2i", 0.3516, 0.5625, 0.3227], ["O", "2i", 0.357, 0.109, 0.6641], ["O", "2i", 0.4169, 0.2329, 0.1031]], "relaxed_in": "r²SCAN+U (U = 1 eV on Cr)", "starting_structure": "a calculated one from the Materials Project"}, "values": {"refractive_index_at_long_wavelengths": 1.65, "electronic_permittivity": 2.73, "refractive_index_at_589_nm": 1.66, "refractive_index_at_589_nm_by_polarisation": {"at 22° from c": 1.65, "at 11° from a": 1.67, "at 10° from b": 1.68}, "birefringence_at_long_wavelengths": 0.029, "birefringence_at_589_nm": 0.03, "abbe_number": 69, "onset_of_direct_absorption_at_1_per_μm_eV": 4.32, "onset_above_band_gap_eV": 0.2, "onset_of_direct_absorption_at_10_per_μm_eV": 7.25, "direct_absorption_at_589_nm_per_μm": 0, "efficiency_of_an_ideal_solar_cell_0.5_μm_thick_by_direct_absorption_percent": 0.0}, "ground_state": {"method": "r²SCAN+U", "program": "dft", "energy_above_hull_meV_per_atom": 26, "magnetic_order": "ferromagnetic", "kind_of_order_is_decided_in_this_method": false}, "notes_on_the_results": {"notes": ["Every transition is moved up by 1.89 eV, which makes the least direct gap 4.19 eV, as in HSE06. The band gap in HSE06 is 4.12 eV, and without phonons nothing is absorbed between the two.", "The transition across r²SCAN+U's least direct gap, at Γ, is forbidden or nearly so: its Kane energy 2|p|²/m is under 0.01 eV. No transition at that point up to 3.0 eV higher has a mean Kane energy of 1 eV.", "Some polarisation reaches 1 per μm at 4.27 eV, and each has done so by 5.82 eV. But they don't all reach it at once until 7.14 eV.", "Up to 11 eV, the mean ε₂, smoothed, has peaks of 0.14 at 4.5 eV and 0.45 at 7.3 eV.", "The remaining notes are on the crystal's structure and ground state.", "Another structure of this formula, a measured one (COD 1534853) in space group P-1 too but with its atoms arranged differently, lies 10 meV per atom below the crystal.", "The magnetic order is undecided, since the lowest states are too close to rank with confidence."]}, "run_times": {"this_property": ["HSE06 single point with band energies (22 atoms, 36 k-points, bands at 3 k-points, spin-polarised): 50 s on 16 vCPUs (AMD EPYC).", "r²SCAN+U single point with independent-particle optics, 2 runs (22 atoms, 168 k-points, spin-polarised): 67 s (1 k-point for the optics, 51 empty bands) and 12 min (81 empty bands) on 16 vCPUs (AMD EPYC).", "Together these used 3.6 vCPU-hours."]}}